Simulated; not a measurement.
{"formula": "Si", "space_group": "Fd-3m", "property": "point defect", "of": {"defect": "Al on Si's site"}, "method": {"name": "HSE06 supercell at one k-point, with the atoms relaxed from where r²SCAN left them after a search in PBEsol, and corrected for its size, with r²SCAN's changes of energy in a larger supercell of 128 atoms", "program": "VASP 6.6.1, with our DFT code for the band gap and the permittivities, our DFT code for the step to the valence-band top, and pydefect 0.10.1 for the correction", "known_error": "Only two deep acceptors' levels were checked, which were 0.06 and 0.13 eV deeper than measured; those tests had no larger supercell and no relaxation in the hybrid. Any check of this hybrid's levels against measurement, here or in the notes, used r²SCAN's step from the supercell's highest filled level to the valence-band top. None was repeated with the hybrid's own step, which is used here. That step is calculated in our DFT code, and is taken to be the same in VASP."}, "notes": ["Charges from +1 to −1 were calculated, in a supercell of 54 atoms whose images lie 11.5 Å apart. There, at one mean-value k-point, away from Γ, VASP relaxed six defect structures with PBEsol, and then, with r²SCAN, the best at each charge that the defect held. A relaxation stops, often at its first step in the second functional, once it is predicted to gain under 4 meV more in the first or 8 meV in the second, and that gain is counted. One that runs out of steps may have up to 50 meV left. The size correction (after Kumagai and Oba) uses a static permittivity of 11.7.", "Only the nearest neighbours are listed, so longer bonds may be left out."], "caution": "Some of these results are doubtful; see the notes after them.", "structure": {"origin_choice": 2, "cell": {"a": 5.444}, "sites": [["Si", "8a", 0.125, 0.125, 0.125]], "relaxed_in": "r²SCAN", "starting_structure": "a measured one from the Crystallography Open Database"}, "values": {"host_band_gap_eV": 1.15, "stable_charges": [0, -1], "transition_levels": [{"charges": "0/-1", "above_valence_band_eV": null, "below_conduction_band_eV": null}]}, "ground_state": {"method": "r²SCAN", "program": "our DFT code", "energy_above_hull_meV_per_atom": 0, "magnetic_order": "none"}, "notes_on_the_results": {"notes": ["VASP then relaxed the perfect cell and two of the defect's structures in HSE06, on the same lattice. The perfect cell's atoms hardly moved. The valence-band top is the perfect cell's highest level, moved by HSE06's own step from its k-point to the true top, and the gap of 1.1 eV is HSE06's by our DFT code. The step from the perfect cell's highest filled level to the valence-band top is 0.23 eV, by two HSE06 runs in our DFT code on r²SCAN's structures: the perfect supercell at its one k-point, and the crystal's own cell on a k-mesh. Having only one k-point shifts that level, usually downwards through the exact exchange, and counting the step from it cancels that error.", "A carrier is widely spread in the hybrid. In so small a cell its exchange with itself and the size correction then make its level too deep, so that isn't settled. In our tests such acceptors came out 0.15 to 0.35 eV deeper than measured.", "With r²SCAN, VASP also relaxed the states that are stable or nearly so in a larger supercell, of 128 atoms whose images lie 15.4 Å apart, and corrected them likewise. That changed their energies by +0.01 eV at 0 and −0.03 eV at −1. HSE06 wasn't run in that cell, and its energies at those charges are given the same changes.", "As the Fermi level rises through the gap, the defect's charge goes from 0 to −1. (0/−1) isn't settled, and came out 0.21 eV above the valence-band top and 0.93 eV below the conduction-band bottom. No positive state was found to be stable in the gap.", "Counting from the valence-band top, the study from r²SCAN's energies, in the same gap, has (0/−1) at 0.14 eV.", "At a charge of −1, it has 4 Si at 2.40 Å, where Si had 4 Si at 2.36 Å. At a charge of 0, with one unpaired electron and 48% of the atoms' spin on five Si and one Al, it has 4 Si at 2.40 to 2.45 Å, where Si had 4 Si at 2.36 Å.", "The defect's own relaxation in HSE06 gained 0.01 eV at 0 and 0.00 eV at −1. At a charge of 0 a carrier has a wide orbital, which in so small a cell gains up to 0.12 eV too much by exchange with itself, so it may be bound that much less.", "The following capture's numbers are only for information, and aren't settled, since its level isn't. At a charge of 0 the defect can capture an electron from the conduction-band bottom, which frees 0.93 eV. The atoms then move, by 0.6 amu^½ Å in mass-weighted distance, and give 0.09 eV to phonons, so the emission peaks at 0.84 eV. By the forces that set off that motion, the phonons' mean energy is 54 meV, and so the Huang–Rhys factor is 1.8. That makes the band 0.17 eV wide at half its height in the cold, and 0.19 eV at 300 K. The two states' parabolas cross 1.9 eV up, which is the classical barrier to capture without light. Any error in HSE06's gap passes into these energies.", "The remaining notes are on the crystal's structure and ground state.", "At its size, the gap in r²SCAN is typically 20 to 40% too narrow, by our tests, and can be under half the real one."]}, "run_times": {"this_property": ["Our DFT code, r²SCAN single point (2 atoms, 6×6×6 k-mesh): 5 s on 4 vCPUs (Intel Xeon).", "Our DFT code, HSE06 single point with band energies (2 atoms, 7×7×7 k-mesh, bands at 3 k-points): 4 s on 16 vCPUs (Intel Xeon).", "Our DFT code, r²SCAN single point with band energies (2 atoms, 432 k-points, bands at 4 k-points): 5 s on 4 vCPUs (Intel Xeon).", "Our DFT code, r²SCAN DFPT Γ-point phonons, permittivity and Born charges with their ground state (2 atoms, 7×7×7 k-mesh, 12×12×12 k-mesh for the density and further k-points of its own for the field's response): 14 s on 4 vCPUs (Intel Xeon).", "pydefect, finite-size charge corrections, 9 runs: 2 to 4 s each on 4 vCPUs (AMD EPYC), summing to 24 s.", "Our DFT code, HSE06 single point of the perfect supercell for the step to the valence-band top (54 atoms, 1 k-point): 28 s on 16 vCPUs (Intel Xeon).", "Our DFT code, HSE06 single point with band edges for the step to the valence-band top (2 atoms, 576 k-points): 12 s on 16 vCPUs (Intel Xeon).", "Its runs, timed or not, include those on the perfect crystal, and the semilocal search for the defect's structures."]}}